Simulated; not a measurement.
{"formula": "CaSiP2", "space_group": "I-42d", "property": "Bader charges", "method": {"name": "r²SCAN, with Bader's analysis of the density", "program": "our DFT code", "known_error": "In our tests on over 100 crystals, our DFT code's and VASP's mean charges of an element differed by 0.01 e in the median, and by about 0.3 e at most, in perchlorates, where our DFT code's match a calculation with all the electrons."}, "notes": ["A Bader charge is not an oxidation state: in a salt it's usually smaller, and in an alloy it also counts how the atoms share the space.", "Our own script averages the atoms' charges, and gives any maximum of the density on a bond between two like atoms of a non-metal or metalloid to those atoms.", "The remaining notes are on the crystal's structure and ground state.", "The gap in r²SCAN is typically 20 to 30% too narrow, by our tests."], "caution": "The crystal's structure or ground state is in some doubt; see the notes after the results.", "structure": {"cell": {"a": 6.594, "c": 7.969}, "sites": [["Ca", "4a", 0, 0, 0], ["Si", "4b", 0, 0, 0.5], ["P", "8d", 0.3278, 0.25, 0.125]], "relaxed_in": "r²SCAN", "starting_structure": "a calculated one from the Alexandria database"}, "values": {"mean_charges_e": {"Ca": 1.48, "Si": 2.14, "P": -1.81}, "mean_basin_volumes_Å3": {"Ca": 14.7, "Si": 8.5, "P": 31.7}}, "ground_state": {"method": "r²SCAN", "program": "our DFT code", "energy_above_hull_meV_per_atom": 27, "magnetic_order": "none"}, "notes_on_the_results": {"notes": ["The remaining notes are on the crystal's structure and ground state.", "Another structure of this formula, one from the Materials Project in space group P4_12_12, lies 13 meV per atom below the crystal."]}, "run_times": {"this_property": ["Our DFT code, r²SCAN single point with Bader charges (8 atoms, 6×6×6 k-mesh): 11 s on 4 vCPUs (AMD EPYC)."]}}